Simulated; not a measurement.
{"formula": "Cs2NaNpF6", "space_group": "Fm-3m", "property": "relaxed structure and formation energy", "method": {"name": "r²SCAN+U (U = 1 eV on Np)", "program": "dft", "known_error": "On 18 oxides and halides of Np and Pu in our tests, each left out of the fit of its elements' energies, it missed measured formation enthalpies by 0.04 eV per atom on average, but, partly against estimated enthalpies, it put some halides 0.05 to 0.27 too low."}, "notes": ["A learned potential took the relaxation's first steps, and DFT finished it. No distortion of lower symmetry was looked for, except any that an order of spins or orbitals brings, so the crystal may be unstable against one.", "The values with spin–orbit coupling rest on a further run, with no atom moved and the spins started along c. All the others leave it out.", "The hull is built from a list of measured and predicted phases of these elements, in the same method. Most of those were relaxed by a learned potential and then loosely by DFT, which in a few left the potential's cell as it was.", "The energies of the metals with a U, and of O₂, F₂ and Cl₂, each have a shift that is fitted to measured formation enthalpies.", "In our tests on halides, partly against estimated enthalpies, the method favoured trivalent Np too much, by up to 0.25 eV per atom, which bears on the energy above the hull.", "The formation energy is relative to bcc Cs, bcc Na, Np's fitted energy and F₂'s fitted energy.", "Our list of phases has no other structure of this formula, so none was compared.", "The moments on neptunium are the spins alone, without the orbital moment, which opposes the spin and is usually as large or larger. The real moments on neptunium, and their order, may be quite different, or they may vanish.", "Neptunium has no stable isotope, so this crystal is radioactive.", "The formation energy isn't corrected for spin–orbit coupling.", "In our tests on NpO₂ and PuO₂, the gap in r²SCAN+U was 0.9 to 1.4 eV too narrow (against the measured gaps in McCleskey et al., J. Appl. Phys. 113, 013515, 2013).", "With spin–orbit coupling a gap in r²SCAN+U is usually too narrow, so it needn't be nearer the real one than the gap without.", "r²SCAN+U can choose the wrong magnetic order, or give one to a crystal that really has none."], "caution": "Some of these results are doubtful; see the notes after them.", "structure": {"cell": {"a": 9.224}, "sites": [["Cs", "8c", 0.25, 0.25, 0.25], ["Na", "4a", 0, 0, 0], ["Np", "4b", 0.5, 0.5, 0.5], ["F", "24e", 0.25, 0, 0]], "relaxed_in": "r²SCAN+U (U = 1 eV on Np)", "before_relaxation": {"source": "a calculated one from the Alexandria database", "space_group": "Fm-3m", "cell": {"a": 9.333}, "sites": [["Cs", "8c", 0.25, 0.25, 0.25], ["Na", "4a", 0, 0, 0], ["Np", "4b", 0.5, 0.5, 0.5], ["F", "24e", 0.2541, 0, 0]]}}, "values": {"formation_energy_eV_per_atom": -3.417, "energy_above_hull_meV_per_atom": 6, "band_gap_eV": 2.38, "gap_is_direct": true, "least_direct_gap_eV": 2.38, "density_g_per_cm3": 5.41, "volume_Å3_per_atom": 19.62, "magnetic_order": "ferromagnetic", "kind_of_order_is_decided_in_this_method": false, "net_moment_μB_per_formula_unit": 4.0, "band_gap_with_spin_orbit_eV": 2.04, "dimensions_of_bonding": 3, "is_polar": false, "nearest_neighbours_Å": {"Na–F": 2.31, "Np–F": 2.31, "Cs–F": 3.26}, "neighbours": {"Cs": "12 F at 3.26 Å [CsF₁₂ cuboctahedron]", "Na": "6 F at 2.31 Å [NaF₆ octahedron]", "Np": "6 F at 2.31 Å [NpF₆ octahedron]", "F": "1 Na at 2.31 Å, 1 Np at 2.31 Å and 4 Cs at 3.26 Å"}, "shortest_distances_of_other_pairs_Å": {"Cs–Na": 3.99, "Cs–Np": 3.99}, "lowest_mixture_of_other_formulas": [{"formula": "CsF", "space_group": "Fm-3m", "share_of_atoms": 0.4, "formation_energy_eV_per_atom": -2.867, "structure_is_from": "the Materials Project"}, {"formula": "NpF3", "space_group": "P6_3cm", "share_of_atoms": 0.4, "formation_energy_eV_per_atom": -4.209, "structure_is_by_analogy": true}, {"formula": "NaF", "space_group": "Fm-3m", "share_of_atoms": 0.2, "formation_energy_eV_per_atom": -2.962, "structure_is_from": "the Materials Project"}], "energy_above_that_mixture_meV_per_atom": 6}, "notes_on_the_results": {"notes": ["The lowest orders that were compared lie within 1 meV per magnetic atom of each other, so in this method the crystal would order only below about 10 K, if at all, unless other pairs of spins couple more strongly.", "Through its 6 F, Na shares corners with 6 Np. Through its 6 F, Np shares corners with 6 Na. That count leaves out Cs.", "The magnetic order is undecided, since the lowest states are too close to rank with confidence.", "The gap depends on the order: in r²SCAN+U and on the same k-points, another state, with opposed spins and no net moment, has a gap that is 0.07 eV wider.", "An order of the f orbitals strains the crystal by up to 0.9% and shifts atoms by up to 0.05 Å, which is averaged out in the structure that is given.", "Occupations of the f shells' natural orbitals, out of 1 for each spin, with U = 1 eV on Np: Np, majority 1.00 × 4, 0.04 × 2, 0.02 and minority 0.04 × 3, 0.02 × 2, 0.01, 0.00. These 5f orbitals are found without spin–orbit coupling, which would mix them, so the real states are combinations of them.", "The electrons with a U may settle in several states, and this is the lowest that a search found in this cell. The orbitals with a U have less symmetry than the starting structure, and the atoms were free to follow.", "The band gap is direct, at Γ. Both edges of the gap belong to the majority spin."]}, "run_times": {"relaxation_and_ground_state": ["The learned potential PET-OMat, first guess at the structure, which DFT may not use (10 atoms): 7 s on 4 vCPUs (Intel Xeon).", "r²SCAN+U single point, 11 runs (spin-polarised): from 13 s (10 atoms, 50 k-points, light settings) to 87 s (10 atoms, 4×4×4 k-mesh) on 4 vCPUs (Intel Xeon), summing to 6.4 min.", "r²SCAN+U search for the lowest filling of the orbitals, 3 runs (10 atoms, 16 k-points, spin-polarised, light settings): 8 s to 1.8 min each on 4 vCPUs (Intel Xeon), summing to 2.7 min.", "r²SCAN+U relaxation, 3 runs (10 atoms, 4×4×4 k-mesh, spin-polarised): from 89 s (7 steps) to 5.3 min (11 steps) on 4 vCPUs (Intel Xeon), summing to 8.3 min.", "r²SCAN+U relaxation, 2 runs (spin-polarised, 2 steps): 18 s (10 atoms, 6×6×6 k-mesh) and 41 s (20 atoms, 108 k-points) on 16 vCPUs (AMD EPYC).", "r²SCAN+U single point with band energies (10 atoms, 6×6×6 k-mesh, bands at 51 k-points, spin-polarised): 13 s on 16 vCPUs (AMD EPYC).", "r²SCAN+U single point with band energies, 2 runs (10 atoms, spin-polarised): 25 s (3×3×3 k-mesh, bands at 14 k-points) and 78 s (6×6×6 k-mesh, bands at 11 k-points) on 4 vCPUs (Intel Xeon).", "r²SCAN+U+SOC single point with band energies (10 atoms, 3×3×3 k-mesh, bands at 14 k-points): 2.5 min on 4 vCPUs (Intel Xeon).", "r²SCAN+U+SOC single point with band energies (10 atoms, 3×3×3 k-mesh, with a search for the band edges over many further k-points): 95 s on 16 vCPUs (AMD EPYC).", "Together these used 2.2 vCPU-hours."]}}